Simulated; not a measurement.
{"formula": "SiO2", "space_group": "Fd-3m", "property": "relaxed structure and formation energy", "method": {"name": "r²SCAN", "program": "dft", "known_error": "On oxides and halides in our tests, it missed measured formation enthalpies by 0.07 eV per atom and volumes by 1% on average. Its competing phases and elements may have used any of our builds. Put on one zero, their energies agreed within 0.13 meV per atom in nine of ten, but about one magnetic run in fifty ended in another state."}, "notes": ["A learned potential took the relaxation's first steps, and DFT finished it. No distortion of lower symmetry was looked for, except any that an order of spins or orbitals brings, so the crystal may be unstable against one.", "The hull is built from a list of measured and predicted phases of these elements, in the same method. Most of those were relaxed by a learned potential and then loosely by DFT, which in a few left the potential's cell as it was.", "The formation energy is relative to diamond Si and O₂ molecules.", "The gap in r²SCAN is typically 20 to 30% too narrow, by our tests."], "structure": {"origin_choice": 2, "cell": {"a": 7.401}, "sites": [["Si", "8a", 0.125, 0.125, 0.125], ["O", "16c", 0, 0, 0]], "relaxed_in": "r²SCAN", "before_relaxation": {"source": "a calculated one from the Materials Project", "space_group": "Fd-3m", "origin_choice": 2, "cell": {"a": 7.399}, "sites": [["Si", "8a", 0.125, 0.125, 0.125], ["O", "16c", 0, 0, 0]]}}, "values": {"formation_energy_eV_per_atom": -2.996, "energy_above_hull_meV_per_atom": 25, "cohesive_energy_eV_per_atom": 6.45, "band_gap_eV": 6.05, "gap_is_direct": true, "least_direct_gap_eV": 6.05, "density_g_per_cm3": 1.97, "volume_Å3_per_atom": 16.89, "magnetic_order": "none", "dimensions_of_bonding": 3, "is_polar": false, "nearest_neighbours_Å": {"Si–O": 1.6}, "neighbours": {"Si": "4 O at 1.60 Å [SiO₄ tetrahedron]", "O": "2 Si at 1.60 Å (180° apart)"}, "shortest_distances_of_other_pairs_Å": {"Si–Si": 3.2}, "lowest_mixture_of_other_formulas": [{"formula": "Si6O13", "space_group": "C2/m", "share_of_atoms": 0.745, "formation_energy_eV_per_atom": -2.693, "structure_is_from": "the Materials Project"}, {"formula": "Si5O8", "space_group": "P1", "share_of_atoms": 0.255, "formation_energy_eV_per_atom": -2.453, "structure_is_from": "the Materials Project"}], "energy_above_that_mixture_meV_per_atom": -365}, "measured": ["Measured on SiO2 (quartz, P3121): band gap 9.0 eV (approximate).", "Measured on SiO2 (amorphous, fused silica): band gap 9.0 eV (298 K).", "Measured on SiO2 (phase not stated): band gap 9.0 eV (indirect).", "Measured on SiO2 (phase not stated): cohesive energy 6.24 eV per atom (atomization enthalpy at 298 K, from measured heats, thermochemical cycle).", "Measured on SiO2 (phase not stated): cohesive energy 1857 kJ/mol (atomisation enthalpy).", "Measured on SiO2 (quartz, P3121): cohesive energy 434 kcal/mol.", "Measured: density 2.2 g/cm³ (β-cristobalite (high), high-temperature phase).", "Measured: density 2.194 g/cm³ (β-cristobalite, X-ray density).", "Measured: formation enthalpy -906 kJ/mol, or -3.13 eV/atom (β cristobalite, 298 K).", "Measured: formation enthalpy -905.5 kJ/mol (high cristobalite, 298 K).", "Measured: formation enthalpy -905.49 kJ/mol, or -3.1283 eV/atom (β-cristobalite, 298 K).", "Measured on SiO2 (P42/mnm): optical gap 8.75 eV (single crystal, 290 K, optical absorption threshold).", "Measured: volume 15.04 Å³/atom (diffraction)."], "notes_on_the_results": {"notes": ["Through its 4 O, Si shares corners with 4 Si (Si–O–Si 180°).", "The crystal lies 25 meV per atom above another structure of this formula, a measured one (COD 9005017) in space group P3_221. That structure has a formation energy of −3.021 eV per atom and 12.6 Å³ per atom, and is listed with 9 atoms in its primitive cell. On its own mesh of k-points, that structure's gap is 6.6 eV in r²SCAN.", "No moments survive from a start with parallel spins.", "The band gap is direct, at Γ. The valence bands are as high at L, to within 0.01 eV."]}, "run_times": {"relaxation_and_ground_state": ["The learned potential PET-MAD, first guess at the structure, which DFT may not use (6 atoms): 8 s on 4 vCPUs (AMD EPYC).", "r²SCAN single point, 2 runs (6 atoms): 2 s (7×7×7 k-mesh) and 3 s (5×5×5 k-mesh, spin-polarised) on 4 vCPUs (AMD EPYC).", "r²SCAN relaxation (6 atoms, 5×5×5 k-mesh, 4 steps): 3 s on 4 vCPUs (AMD EPYC).", "r²SCAN single point with band energies, 2 runs (6 atoms, 5×5×5 k-mesh): 2 s (bands at 6 k-points) and 3 s (bands at 30 k-points) on 4 vCPUs (AMD EPYC).", "Together these used 84 vCPU-seconds."]}}